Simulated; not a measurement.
{"formula": "CaMnTi2O6", "space_group": "P4_2mc", "property": "electronic permittivity and Born charges", "method": {"name": "HSE06 perturbation theory, with the ions held, on the structure from r²SCAN+U (U = 1.7 eV on Mn and 1.4 eV on Ti), in its magnetic order", "program": "dft", "known_error": "In our tests of HSE06 on 15 magnetic insulators, beside four in which it gave no value or didn't finish, the electronic permittivity was typically 6% from the measured one, and no crystal's mean error was much over 10%, except in two compounds of Eu, whose values were 20 and 51% too high."}, "notes": ["The indices and the reflectance, at normal incidence, hold well below the gap and above the vibrations, and the polarisability is by Clausius and Mossotti's relation. A single permittivity is a mean over directions, and the single index and the reflectance follow from the mean electronic permittivity. The principal indices are listed lowest first, and the birefringence is their spread.", "Tensors have x along a and y in the plane of a and b, and a Born tensor is that of the atom at its site's listed position, with a row for each direction of the field. An element's sites are numbered in the structure's order.", "The structure's stability wasn't tested in HSE06.", "The remaining notes are on the crystal's structure and ground state.", "The measured crystal that matches it was made under high pressure, and may be only metastable at normal pressure.", "In our tests on oxides of divalent Mn or Ni, the gap in r²SCAN with a U was mostly too narrow, by up to 1.8 eV.", "r²SCAN+U can choose the wrong magnetic order, or give one to a crystal that really has none."], "structure": {"cell": {"a": 7.526, "c": 7.628}, "sites": [["Ca", "2a", 0, 0, 0], ["Ca", "2b", 0.5, 0.5, 0.0525], ["Mn", "2c", 0, 0.5, 0.0225], ["Mn", "2c", 0, 0.5, 0.5809], ["Ti", "8f", 0.245, 0.2574, 0.285], ["O", "4d", 0.1943, 0, 0.7371], ["O", "4d", 0.2977, 0, 0.3314], ["O", "4e", 0.2093, 0.5, 0.2023], ["O", "4e", 0.3052, 0.5, 0.8063], ["O", "8f", 0.1975, 0.3026, 0.5208]], "relaxed_in": "r²SCAN+U (U = 1.7 eV on Mn and 1.4 eV on Ti)", "starting_structure": "a measured one from the Crystallography Open Database"}, "values": {"electronic_permittivity": 5.25, "refractive_index": 2.29, "principal_refractive_indices": [2.272, 2.301, 2.301], "birefringence": 0.029, "reflectance_below_the_gap": 0.154, "electronic_polarisability_Å3_per_formula_unit": 15.1, "electronic_permittivity_tensor": [[5.29, 0, 0], [0, 5.29, 0], [0, 0, 5.16]], "born_charges_e": [{"site": "Ca1", "mean": 2.46, "tensor": [[2.31, 0, 0], [0, 2.56, 0], [0, 0, 2.52]]}, {"site": "Ca2", "mean": 2.4, "tensor": [[2.46, 0, 0], [0, 2.19, 0], [0, 0, 2.55]]}, {"site": "Mn1", "mean": 2.42, "tensor": [[2.26, 0, 0], [0, 2.15, 0], [0, 0, 2.84]]}, {"site": "Mn2", "mean": 2.46, "tensor": [[2.59, 0, 0], [0, 2.74, 0], [0, 0, 2.07]]}, {"site": "Ti", "mean": 6.22, "tensor": [[6.68, 0.49, 0.32], [-0.49, 6.02, -0.64], [-0.51, 0.35, 5.95]]}, {"site": "O1", "mean": -2.99, "tensor": [[-1.89, 0, 0], [0, -5.16, 0], [-0.18, 0, -1.92]]}, {"site": "O2", "mean": -2.9, "tensor": [[-2.11, 0, -0.18], [0, -4.65, 0], [0.05, 0, -1.94]]}, {"site": "O3", "mean": -2.82, "tensor": [[-1.9, 0, -0.39], [0, -4.63, 0], [-0.11, 0, -1.92]]}, {"site": "O4", "mean": -3.04, "tensor": [[-1.9, 0, 0.07], [0, -5.34, 0], [-0.09, 0, -1.9]]}, {"site": "O5", "mean": -2.78, "tensor": [[-1.87, 0.17, 0.2], [0.2, -1.84, -0.19], [0.1, -0.13, -4.61]]}]}, "ground_state": {"method": "r²SCAN+U", "program": "dft", "energy_above_hull_meV_per_atom": 14, "magnetic_order": "antiferromagnetic"}, "run_times": {"this_property": ["HSE06 single point (40 atoms, 3×3×3 k-mesh, spin-polarised): 2.2 min on 16 vCPUs (AMD EPYC).", "HSE06 DFPT permittivity and Born charges with their ground state (40 atoms, 3×3×3 k-mesh, further k-points of its own for the field's response, spin-polarised): 19 min on 32 vCPUs (AMD EPYC).", "Together these used 11 vCPU-hours."]}}